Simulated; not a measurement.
{"formula": "CaAl2O4", "space_group": "P2_1/c", "property": "point defect", "of": {"defect": "Al on Ca's site", "site": ["Ca", "4e", 0.0008, 0.2141, 0.128]}, "method": {"name": "HSE06 supercell at one k-point, with the atoms held where r²SCAN left them after a search in PBEsol, and corrected for its size", "program": "VASP 6.6.1, with our DFT code for the band gap and the permittivities, and pydefect 0.10.1 for the correction", "known_error": "This sort of defect wasn't checked systematically, but donors' levels deeper than 0.1 eV were 0.3 eV from measured ones on average, and anion vacancies' 0.5 eV."}, "notes": ["The remaining notes are on the crystal's structure and ground state.", "The measured crystal that matches it was made under high pressure, and may be only metastable at normal pressure.", "A real form can lie above another if it is made at high pressure or temperature. DFT can also misrank two forms, as r²SCAN puts rutile above anatase, and hcp Co above bcc.", "The gap in r²SCAN is typically 20 to 30% too narrow, by our tests."], "caution": "Some of these results are doubtful; see the notes after them.", "structure": {"cell": {"a": 7.937, "b": 8.604, "c": 10.274, "beta": 94.99}, "sites": [["Ca", "4e", 0.0008, 0.2141, 0.128], ["Ca", "4e", 0.4653, 0.2413, 0.1461], ["Al", "4e", 0.1787, 0.5559, 0.1388], ["Al", "4e", 0.2255, 0.0591, 0.3682], ["Al", "4e", 0.2934, 0.6081, 0.6162], ["Al", "4e", 0.304, 0.0976, 0.8901], ["O", "4e", 0.0212, 0.5156, 0.8301], ["O", "4e", 0.151, 0.7424, 0.0726], ["O", "4e", 0.2147, 0.0654, 0.0393], ["O", "4e", 0.23, 0.2442, 0.2921], ["O", "4e", 0.2712, 0.0777, 0.5376], ["O", "4e", 0.2844, 0.5752, 0.2974], ["O", "4e", 0.3495, 0.5665, 0.7824], ["O", "4e", 0.4886, 0.6578, 0.5612]], "relaxed_in": "r²SCAN", "starting_structure": "a measured one from the Crystallography Open Database"}, "values": {"host_band_gap_eV": 6.26, "stable_charges": [1, -1], "further_charges_may_be_stable": true, "transition_levels": [{"charges": "+1/-1", "above_valence_band_eV": 5.37, "below_conduction_band_eV": 0.89}]}, "ground_state": {"method": "r²SCAN", "program": "our DFT code", "energy_above_hull_meV_per_atom": 10, "magnetic_order": "none"}, "notes_on_the_results": {"notes": ["Charges from +1 to −1 were calculated, in a supercell of 112 atoms whose images lie 11.7 Å apart. There, at one mean-value k-point, away from Γ, VASP relaxed ten defect structures with PBEsol, and then, with r²SCAN, the best at each charge that the defect held. A relaxation stops, often at its first step in the second functional, once it is predicted to gain under 4 meV more in the first or 8 meV in the second, and that gain is counted. One that runs out of steps may have up to 50 meV left. The size correction (after Kumagai and Oba) uses a static permittivity of 7.9 to 11.0 by axis. Of two sites it is on the one that is lowest at a charge of +1, by 0.06 eV in PBEsol. Its other charges were started only there, and on another site its levels may differ.", "VASP then ran HSE06 on three of the defect's structures and on the perfect cell, with the atoms held. Those are the states that were stable in r²SCAN or might become so, and the hybrid hasn't tested any other charge. The valence-band top is the perfect cell's highest level, moved by r²SCAN's step from its k-point to the true top, and the gap of 6.3 eV is HSE06's by our DFT code.", "As the Fermi level rises through the gap, the defect's charge goes from +1 to −1. (+1/−1) lies 5.37 eV above the valence-band top and 0.89 eV below the conduction-band bottom. It takes more than one electron at once, but there the charge 0 lies 0.05 eV higher, so near that a negative U isn't shown.", "Counting from the valence-band top, the study from r²SCAN's energies, in the same gap, has (+1/0) at 5.39 eV; (0/−1) at 5.52 eV.", "At a charge of +1, it has 5 O at 1.90 to 1.99 Å, where Ca had 5 O at 2.33 to 2.73 Å (of which 1 O is now 3.84 Å away), and lies 0.9 Å off the site. At a charge of −1, it has 2 O at 1.94 to 2.03 Å, where Ca had 5 O at 2.33 to 2.73 Å (of which 3 O are now 2.71 to 3.20 Å away), and lies 0.4 Å off the site.", "Places off the site weren't searched at a charge of +1, and so small an ion may lie lower at one. Only the nearest neighbours are listed, so longer bonds may be left out.", "HSE06 often makes so wide a gap too narrow, by a few tenths of an eV or, in the widest, by over 2 eV, so levels may lie further from one edge or both than is given, and one just inside the true gap may be missed.", "The remaining notes are on the crystal's structure and ground state.", "The crystal lies 10 meV per atom above another structure of this formula, one from the Materials Project in space group P2_1/m."]}, "run_times": {"this_property": ["Our DFT code, r²SCAN single point (56 atoms, 18 k-points): 10 s on 16 vCPUs (AMD EPYC).", "Our DFT code, HSE06 single point with band energies (56 atoms, 8 k-points, bands at 2 k-points): 3.9 min on 16 vCPUs (AMD EPYC).", "Our DFT code, r²SCAN single point with band energies (56 atoms, 36 k-points, bands at 4 k-points): 15 s on 16 vCPUs (AMD EPYC).", "Our DFT code, r²SCAN DFPT Γ-point phonons, permittivity and Born charges with their ground state (56 atoms, 18 k-points, further k-points of its own for the field's response): 2.3 min on 16 vCPUs (AMD EPYC).", "pydefect, finite-size charge corrections, 11 runs: 2 to 3 s each on 4 vCPUs (AMD EPYC), summing to 28 s.", "Its runs, timed or not, include those on the perfect crystal, and the semilocal search for the defect's structures."]}}